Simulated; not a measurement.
{"formula": "GdPSeS3", "space_group": "P-1", "property": "band gap", "method": {"name": "HSE06, without phonons or spin–orbit coupling", "program": "dft", "known_error": "In our tests on 150 semiconductors to which it gave 1 to 4 eV, HSE06 missed the measured gap by 0.3 eV on average, and was up to about 1 eV too narrow in ionic ones."}, "notes": ["Whether the gap is direct is judged in the zone of the magnetic cell, which is twice as large as the crystal's primitive cell and folds its bands.", "HSE06 with spin–orbit coupling isn't set up here for magnets.", "The remaining notes are on the crystal's structure and ground state.", "r²SCAN+rVV10 can choose the wrong magnetic order, or give one to a crystal that really has none."], "caution": "The crystal's structure or ground state is in some doubt; see the notes after the results.", "structure": {"cell": {"a": 6.504, "b": 6.693, "c": 6.93, "alpha": 85.99, "beta": 87.73, "gamma": 83.35}, "sites": [["Gd", "2i", 0.2112, 0.2033, 0.0659], ["P", "2i", 0.3032, 0.7666, 0.7938], ["Se", "2i", 0.1139, 0.5206, 0.7469], ["S", "2i", 0.0946, 0.0185, 0.739], ["S", "2i", 0.3792, 0.7696, 0.0811], ["S", "2i", 0.4427, 0.2485, 0.379]], "relaxed_in": "r²SCAN+rVV10", "starting_structure": "a calculated one from the Open Quantum Materials Database"}, "values": {"band_gap_eV": 2.71, "gap_type": "indirect", "least_direct_gap_eV": 2.94, "band_gap_with_spin_orbit_eV": null}, "ground_state": {"method": "r²SCAN+rVV10", "program": "dft", "energy_above_hull_meV_per_atom": 26, "band_gap_eV": 2.07, "magnetic_order": "antiferromagnetic", "kind_of_order_is_decided_in_this_method": false}, "notes_on_the_results": {"notes": ["The remaining notes are on the crystal's structure and ground state.", "The magnetic order is undecided, since the lowest states are too close to rank with confidence.", "The gap depends on the order: in r²SCAN+rVV10 and on the same k-points, another state, with a net moment of 7.0 μB per formula unit, has a gap that is 0.11 eV narrower."]}, "run_times": {"this_property": ["HSE06 single point with band energies (24 atoms, 12 k-points, bands at 8 k-points, spin-polarised): 1.9 min on 16 vCPUs (AMD EPYC)."]}}